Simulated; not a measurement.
{"formula": "Mn2TaSe6", "space_group": "C2/m", "property": "magnetocrystalline anisotropy and orbital moments", "method": {"name": "r²SCAN with spin–orbit coupling, in the projected form, by second variation, summed by tetrahedra", "program": "dft", "known_error": "On 20 ferromagnetic metals in our tests, given their measured structures and orders, it had the measured easy direction for 16 and the anisotropy constant within a factor of two for 10, but another order can reverse its sign. r²SCAN has no unique form for spins that can tilt. On 60 random magnets with small cells, in the DFT code but with smearing, older PAW data and coarser k-meshes, the spin–orbit part in its multicollinear form, which we trust less, differed from the projected form's by a median of 21%, and had the other sign for 6. In the projected form, second variation came within 10% of self-consistent runs for 56 of the 58 of those that had both."}, "notes": ["The anisotropy field is 2K/M, the magnetic hardness is √(K/μ₀M²), and the bound on the energy product is for a coercivity as large as that field.", "With so heavy an element, second variation can be a third off a self-consistent result.", "The anisotropy is for 0 K, and includes the dipolar energy. We haven't tested the orbital moments against measurements.", "An element's sites are numbered as they come in the structure.", "The remaining notes are on the crystal's structure and ground state.", "Without a U, r²SCAN+rVV10 can turn an insulating sulfide or selenide with moments into a metal, as r²SCAN did GaV₄S₈ in our tests, though most such metals had no gap in HSE06 either.", "r²SCAN+rVV10 can give a metal moments that are too large, or that the real one lacks, and can choose the wrong order."], "values": {"anisotropy_constant_MJ_per_m3": 0.14, "anisotropy_energy_meV_per_magnetic_atom": 0.085, "easy_axis": "[4 0 −3]", "hard_axis": "[0.43 0 1]", "direction_is_clear_of_the_k_point_error": true, "anisotropy_field_T": 0.85, "magnetic_hardness_parameter": 1.03, "bound_on_the_energy_product_kJ_per_m3": 32, "spin_magnetisation_T": 0.4, "orbital_moments_μB": {"spins along [4 0 −3]": {"Mn": 0.029, "Ta": -0.024, "Se1": 0.018, "Se2": 0.008, "Se3": 0.006}, "spins along b": {"Mn": 0.026, "Ta": -0.028, "Se1": 0.018, "Se2": 0.009, "Se3": 0.006}}}, "structure": {"cell": {"a": 13.442, "b": 3.565, "c": 8.612, "beta": 106.74}, "sites": [["Mn", "4i", 0.3325, 0, 0.6665], ["Ta", "2a", 0, 0, 0], ["Se", "4i", 0.1444, 0, 0.5233], ["Se", "4i", 0.1955, 0, 0.1408], ["Se", "4i", 0.4726, 0, 0.2018]], "relaxed_in": "r²SCAN+rVV10", "starting_structure": "a calculated one from the Alexandria database"}, "ground_state": {"method": "r²SCAN+rVV10", "program": "dft", "energy_above_hull_meV_per_atom": 26, "magnetic_order": "ferromagnetic"}, "notes_on_the_results": {"notes": ["Spin–orbit coupling is added to the collinear state by second variation. In r²SCAN the spin moments within atomic spheres are Mn 3.47, Ta 0.20, Se1 −0.17, Se2 −0.08, Se3 −0.05 μB.", "The easiest direction is [4 0 −3]. Spins along b cost 0.085 meV per magnetic atom more, and along [0.43 0 1], the hardest, 0.286. The barrier between the first two is K = 0.137 MJ/m³, to within about 0.018 from the k-points and how they are summed.", "In meV per magnetic atom, the energy along b less that along [4 0 −3] is made of +0.129 from spin–orbit coupling in second variation with smearing, +0.008 from removing the smearing and −0.052 from the dipolar fields between the atoms (without a sample's shape). Half the change in each element's spin–orbit energy is Mn −0.057, Ta +0.111, Se +0.091. That splits what two elements cause together equally between them, and would add up to the first part if second order were exact.", "Orbital moments are means over a site's atoms, projected on orthogonalised (Löwdin) atomic orbitals, in second variation, and positive where parallel to the atom's spin.", "The dipolar part is summed over the spin density of the run without spin–orbit coupling. It leaves out each atom's field on itself, taking an atom to be all the points that lie nearest to it.", "In its projected form, r²SCAN sees the spin density only along the direction that is being tested, so a tilt of the spins away from that direction has no exchange field.", "The finest k-mesh has 1,800 points. The directions' energies are summed on it by tetrahedra, which have no smearing but converge more slowly with the k-mesh. The density, the spin and orbital moments and the elements' shares have a Gaussian smearing of 0.1 eV. The PAW data and the cutoff, of 528 eV, are the defaults of the DFT code."]}, "run_times": {"this_property": ["r²SCAN single point (9 atoms, 225 k-points, spin-polarised): 24 s on 8 vCPUs (Intel Xeon).", "NumPy and SciPy, dipolar sum over the spin density: 5 s on 8 vCPUs (Intel Xeon).", "r²SCAN single point with force-theorem magnetic anisotropy, continued from the converged state (9 atoms, 225 k-points, 1,800-point k-mesh for the non-self-consistent bands, spin-polarised): 4.1 min on 8 vCPUs (Intel Xeon).", "Together these used 37 vCPU-minutes."]}}